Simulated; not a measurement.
{"formula": "MgCd2S3", "space_group": "Imm2", "property": "Seebeck coefficient against doping and temperature", "of": {"carriers": "electrons"}, "method": {"name": "Boltzmann equation at a constant relaxation time, on r²SCAN's bands with spin–orbit coupling", "program": "The DFT code and BoltzTraP2 26.3.1"}, "notes": ["BoltzTraP2 interpolated the bands from 265 k-points that symmetry leaves distinct, and misses further points near the edges by about 1 meV.", "Each mass is that of one parabolic band with as many electrons and the same conductivity or Seebeck coefficient.", "The values without an axis are for grains of all orientations side by side.", "While one sign of carrier conducts, the coefficient depends on how the relaxation time changes with energy, and not on its length. The second set of values has scattering in proportion to the density of states, which in doped crystals missed measurements by more, nearly always falling short, and sometimes had the wrong sign.", "The highest power factor is sought among the dopings of 10¹⁷ to 10²¹ per cm³ that give the coefficient the carriers' own sign, and leave the Fermi level within 0.5 eV of the gap.", "Doping only moves the Fermi level in the static crystal's bands, which is crude at 10²¹ per cm³. Phonon drag and polarons are left out, and whether the crystal can be so doped or so heated isn't calculated.", "The remaining notes are on the crystal's structure and ground state.", "The gap in r²SCAN is typically 20 to 30% too narrow, by our tests."], "caution": "Some of these results are doubtful; see the notes after them.", "values": {"net_doping_per_cm3": [1e+18, 1e+19, 1e+20, 1e+21], "seebeck_coefficient_microvolt_per_K": {"300 K": [-297, -124, -33, null], "600 K": [-388, -200, -65, null], "900 K": [-443, -250, -95, null]}, "seebeck_coefficient_with_scattering_by_density_of_states_microvolt_per_K": {"300 K": [-247, -86, -14, null], "600 K": [-335, -151, -31, null], "900 K": [-386, -196, -50, null]}, "seebeck_coefficient_by_axis_microvolt_per_K": {"a": {"300 K": [-297, -124, -33, null], "600 K": [-388, -199, -65, null], "900 K": [-443, -250, -95, null]}, "b": {"300 K": [-297, -124, -33, null], "600 K": [-388, -199, -65, null], "900 K": [-443, -250, -95, null]}, "c": {"300 K": [-297, -124, -33, null], "600 K": [-388, -200, -65, null], "900 K": [-443, -251, -95, null]}}, "conductivity_over_relaxation_time_1e18_per_ohm_m_s": {"300 K": [0.13, 1.2, 10, null], "600 K": [0.12, 1.2, 9.9, null], "900 K": [0.11, 1.1, 9.6, null]}, "conductivity_over_relaxation_time_by_axis_1e18_per_ohm_m_s": {"a": {"300 K": [0.13, 1.3, 10, null], "600 K": [0.12, 1.2, 10, null], "900 K": [0.12, 1.1, 9.9, null]}, "b": {"300 K": [0.12, 1.2, 9.9, null], "600 K": [0.12, 1.1, 9.7, null], "900 K": [0.11, 1.1, 9.5, null]}, "c": {"300 K": [0.12, 1.2, 9.9, null], "600 K": [0.12, 1.1, 9.7, null], "900 K": [0.11, 1.1, 9.5, null]}}, "fermi_level_above_the_conduction_band_bottom_eV": {"300 K": [-0.02, 0.07, 0.32, null], "600 K": [-0.1, 0.04, 0.31, null], "900 K": [-0.21, -0.01, 0.29, null]}, "conductivity_mass_in_electron_masses": {"300 K": [0.22, 0.23, 0.28, null], "600 K": [0.24, 0.24, 0.29, null], "900 K": [0.25, 0.26, 0.29, null]}, "seebeck_mass_in_electron_masses": {"300 K": [0.21, 0.22, 0.24, null], "600 K": [0.22, 0.22, 0.24, null], "900 K": [0.23, 0.23, 0.24, null]}, "highest_power_factor_over_relaxation_time_1e10_W_per_m_K2_s": {"300 K": 1.9, "600 K": 5.1, "900 K": 9.2}, "doping_at_that_power_factor_per_cm3": {"300 K": 9e+18, "600 K": 3e+19, "900 K": 5e+19}, "seebeck_coefficient_at_that_power_factor_microvolt_per_K": {"300 K": -133, "600 K": -135, "900 K": -136}, "gap_of_these_bands_eV": 2.24}, "structure": {"cell": {"a": 4.107, "b": 12.308, "c": 5.796}, "sites": [["Mg", "2a", 0, 0, 0], ["Cd", "4d", 0, 0.3347, 0.0031], ["S", "2b", 0, 0.5, 0.2676], ["S", "4d", 0, 0.162, 0.2444]], "relaxed_in": "r²SCAN", "starting_structure": "a calculated one from the Alexandria database"}, "ground_state": {"method": "r²SCAN", "program": "dft", "energy_above_hull_meV_per_atom": 12, "magnetic_order": "none"}, "notes_on_the_results": {"notes": ["The bands have a gap of 2.24 eV, against a gap of 2.24 eV without spin–orbit coupling.", "Within 0.3 eV of their bottom, the conduction bands have minima at Γ (one valley).", "A null Seebeck coefficient at one doping is where the Fermi level would lie over 0.5 eV beyond the gap, which wasn't calculated."], "on_the_method": {"known_error": "In our only tests with gaps over 1 eV in r²SCAN, on three oxides and TiCoSb, whose gaps reach 2.2 eV, it fell short of all 14 measured coefficients, typically by a third."}}, "run_times": {"this_property": ["r²SCAN+SOC single point with band energies, 3 runs (6 atoms, 64 k-points): from 11 s (bands at 50 k-points) to 21 s (bands at 138 k-points) on 16 vCPUs (AMD EPYC), summing to 48 s.", "r²SCAN+SOC single point with band energies (6 atoms, 64 k-points, bands at 6 k-points): 19 s on 4 vCPUs (AMD EPYC).", "BoltzTraP2, band interpolation and Boltzmann transport (6 atoms, 12 bands, 265 irreducible k-points): 19 s on 4 vCPUs (AMD EPYC).", "BoltzTraP2, band interpolation and search for valleys (6 atoms, 12 bands, 265 irreducible k-points): 12 s on 4 vCPUs (AMD EPYC).", "Together these used 16 vCPU-minutes."]}}